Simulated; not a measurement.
{"formula": "AcZrRuO6", "space_group": "P312", "property": "magnetic ground state among collinear orders", "method": {"name": "r²SCAN", "program": "dft", "known_error": "On insulators without a U in our tests, it told rightly whether a magnet has a net moment or is an antiferromagnet in 124 of 135, missed measured ordered moments by 0.4 μB on average, and gave an order to 9 of 22 that really have none."}, "notes": ["The moments are spins alone, and a site's is that within a sphere whose radius is about 0.4 of its atom's shortest bond. That holds only a third to three quarters of a 4d or 5d ion's spin.", "The values with spin–orbit coupling rest on a further run, with no atom moved and the spins started along c. All the others leave it out.", "The magnetic orders were compared without spin–orbit coupling, which is strong on Ru, and can change which is lowest."], "caution": "Some of these results are doubtful; see the notes after them.", "structure": {"cell": {"a": 5.355, "c": 5.355}, "sites": [["Ac", "1a", 0, 0, 0], ["Zr", "1d", "1/3", "2/3", 0.5], ["Ru", "1f", "2/3", "1/3", 0.5], ["O", "6l", 0.3811, 0.0188, 0.7079]], "relaxed_in": "r²SCAN", "starting_structure": "a calculated one from the Alexandria database"}, "values": {"magnetic_order": "antiferromagnetic", "kind_of_order_is_decided_in_this_method": true, "net_moment_μB_per_formula_unit": 0.0, "site_moments_μB": {"Ru": [1.62, -1.62], "O": [0.11, -0.11]}, "with_spin_orbit": {"sizes_of_spin_moments_μB": {"Ru": 1.62}}, "without_it_on_the_same_k_points": {"sizes_of_spin_moments_μB": {"Ru": 1.62}}, "list_of_orders": [{"order": "the ground state's order (spins opposed in 1/4 of the Ru–Ru pairs at 5.35 Å)", "energy_meV_per_magnetic_atom": -7.8}, {"order": "spins opposed in 3/4 of the Ru–Ru pairs at 5.35 Å", "energy_meV_per_magnetic_atom": -5.5}, {"order": "spins opposed in half of the Ru–Ru pairs at 5.35 Å", "energy_meV_per_magnetic_atom": -4.3}, {"order": "parallel spins", "energy_meV_per_magnetic_atom": 0}]}, "ground_state": {"method": "r²SCAN", "program": "dft", "energy_above_hull_meV_per_atom": 25}, "notes_on_the_results": {"notes": ["By their coarse meshes of k-points, the list's energies can be several meV off.", "Spins are opposed in 1/4 of the Ru–Ru pairs at 5.35 Å and in all at 7.57 Å. The spins form alternating (001) layers, 5.4 Å apart.", "This is the lowest state found from five collinear starts. The list's distances and energies, per Ru, are from rougher runs with fewer k-points, on the structure relaxed from parallel spins. With the full k-points, and relaxed only where that promised a gain, this state lies 7.8 meV per Ru below parallel spins. Relaxing this order promised next to no gain, so its structure is the one to which the parallel start relaxed. The list leaves out the state without moments, which lies at +1218.", "Without a U, the gap in r²SCAN of a compound with moments on an open d shell can be several times too narrow."]}}